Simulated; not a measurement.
{"formula": "TaS2", "space_group": "C2/m", "property": "orbital make-up of the electronic states", "method": {"name": "r²SCAN+rVV10, with Löwdin's projections of the states", "program": "our DFT code", "known_error": "In our tests on 61 crystals, our DFT code and VASP agreed within 0.05 eV on a centre and 1 point on a share nine times in ten, but another choice of orbitals often changes a share by 10 to 60% of itself, and typically moves a centre by 0.1 eV, or by 0.3 for an early metal's d and 0.7 for a metal's p."}, "notes": ["Our DFT code projects the states on free atoms' orbitals, made orthogonal by Löwdin's method, and our own script averages over energy, so counts and shares are approximate.", "A shell's centre is the mean energy of the middle 80% of its filled states, over all its element's atoms, and its marks are the means around their 10% and 90% points. Its count includes its share of the bonds, so a formally empty shell has one too.", "Energies are from the Fermi level, and states are counted down to −17 eV. A shell may have gaps between its marks, so its centre is a mean and needn't be a level. Weight in a distant band can pull a mark far out, and the centre too.", "Densities of states are of both spins, and are converged to about 5%, except beside narrow peaks and in dips. Those at the Fermi level are averaged over about 0.1 eV, so beside a steep edge they take in its tail.", "The rest of the states lies in shells that aren't named, such as most elements' outer s, or in no orbital, as between the atoms. Most metals' empty p shells aren't projected on, so their neighbours' counts and shares take in part of that weight.", "These states are calculated without spin–orbit coupling, which would split Ta 5d."], "values": {"filled_shells": {"Ta 5d": {"electrons_per_atom": 3.8, "centre_eV": null, "lower_mark_eV": null, "upper_mark_eV": -0.5}, "S 3p": {"electrons_per_atom": 4.4, "centre_eV": -3.95, "lower_mark_eV": -6.0, "upper_mark_eV": -1.9}}, "states_at_the_fermi_level_per_eV_per_atom": 0.38, "mean_states_per_eV_per_atom_in_ranges_from_the_fermi_level": {"−1.5 to 0 eV": 0.27, "−0.3 to 0 eV": 0.43, "0 to 0.3 eV": 0.38, "0 to 1.5 eV": 0.43}, "shares_at_the_fermi_level_percent": {"Ta 5d": 69, "S 3p": 26, "the rest": 5}, "states_at_the_fermi_level_per_eV_per_atom_of_its_element": {"Ta 5d": 0.79, "S 3p": 0.15}}, "structure": {"cell": {"a": 13.206, "b": 3.366, "c": 8.37, "beta": 109.38}, "sites": [["Ta", "2a", 0, 0, 0], ["Ta", "4i", 0.3421, 0, 0.684], ["S", "4i", 0.022, 0, 0.3076], ["S", "4i", 0.3023, 0, 0.3653], ["S", "4i", 0.3583, 0, 0.9789]], "relaxed_in": "r²SCAN+rVV10", "starting_structure": "a calculated one from the Alexandria database"}, "ground_state": {"method": "r²SCAN+rVV10", "program": "our DFT code", "energy_above_hull_meV_per_atom": 20, "magnetic_order": "none"}, "notes_on_the_results": {"notes": ["Part of Ta 5d lies far down, among the s bands, which pull its lower mark down to −10.6 eV, and can pull its centre too, which comes out at −4.15 eV, so neither is given as a value.", "Within 1.5 eV of the Fermi level the density of states, per eV and atom and averaged over about 0.1 eV, is highest (0.61) at +1.00 eV. Within 1.5 eV of the Fermi level it is lowest (0.12) at −1.15 eV.", "The remaining notes are on the crystal's structure and ground state.", "The crystal lies 20 meV per atom above another structure of this formula, a measured one (COD 9007815) in space group P6_3/mmc."]}, "run_times": {"this_property": ["Our DFT code, r²SCAN+rVV10 single point with density of states (9 atoms, 605 k-points, 3,600-point k-mesh for the density of states): 44 s on 16 vCPUs (AMD EPYC)."]}}